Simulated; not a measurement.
{"formula": "Rb2Ta(IO3)6", "space_group": "R-3", "property": "electric field gradients and quadrupole couplings", "method": {"name": "r²SCAN", "program": "dft", "known_error": "In our tests on 74 crystals, 83 quadrupole couplings of various elements lay typically 10% from the measured ones, and within 25% four times in five, though small ones can be far off."}, "notes": ["The gradients are for atoms at rest. Vzz is the tensor's principal value of largest size. A coupling is the size of eQVzz/h, for the isotope's tabulated quadrupole moment Q (Stone, IAEA, INDC(NDS)-0833, 2021). A site's number counts its element's sites in the structure's order.", "Spin–orbit coupling is left out, which can move the gradients at and beside Ta and I. In our tests it moved some heavy elements' by next to nothing, and Bi's in Bi₂Se₃ by over half."], "caution": "Some of these results are doubtful; see the notes after them.", "structure": {"cell": {"a": 11.535, "c": 11.52}, "sites": [["Rb", "6c", 0, 0, 0.3332], ["Ta", "3a", 0, 0, 0], ["I", "18f", 0.0152, 0.3981, 0.7766], ["O", "18f", 0.0469, 0.5787, 0.3608], ["O", "18f", 0.0651, 0.5421, 0.1247], ["O", "18f", 0.0639, 0.159, 0.1025]], "relaxed_in": "r²SCAN", "starting_structure": "a guess, made by putting other elements into another crystal's structure, and relaxing or resizing it with learned potentials"}, "values": {"sites": {"Rb": {"Vzz_1e21_V_per_m2": 3.85, "asymmetry": 0.0, "isotope": "87Rb", "quadrupole_coupling_size_MHz": 12.4, "highest_NQR_line_MHz": 6.21}, "Ta": {"Vzz_1e21_V_per_m2": 5.25, "asymmetry": 0.0, "isotope": "181Ta", "quadrupole_coupling_size_MHz": 402, "highest_NQR_line_MHz": 86.2}, "I": {"Vzz_1e21_V_per_m2": -49.0, "asymmetry": 0.31, "Vzz_axis": "at 51° to its shortest bond (to O)", "isotope": "127I", "quadrupole_coupling_size_MHz": 815, "highest_NQR_line_MHz": 240}, "O1": {"Vzz_1e21_V_per_m2": 14.4, "asymmetry": 0.09, "isotope": "17O", "quadrupole_coupling_size_MHz": 8.89, "highest_NQR_line_MHz": 2.66}, "O2": {"Vzz_1e21_V_per_m2": 15.9, "asymmetry": 0.19, "isotope": "17O", "quadrupole_coupling_size_MHz": 9.83, "highest_NQR_line_MHz": 2.93}, "O3": {"Vzz_1e21_V_per_m2": 12.1, "asymmetry": 0.05, "isotope": "17O", "quadrupole_coupling_size_MHz": 7.48, "highest_NQR_line_MHz": 2.24}}}, "ground_state": {"method": "r²SCAN", "program": "dft", "energy_above_hull_meV_per_atom": 45, "magnetic_order": "none"}, "notes_on_the_results": {"notes": ["By Löwdin's projections, I's p orbital along the axis of Vzz holds 1.13 electrons, and the two across it 0.88 each on average. These counts move charge from anions to cations, so they compare only between sites with like neighbours, and to about 0.03 electron. In our tests such counts followed large changes of a gradient, but not always those of about 10%.", "At Rb, Ta, O1, O2 and O3, a coarser mesh of k-points may change the gradient by up to a quarter, or by 0.04 × 10²¹ V/m² where it is small.", "The remaining notes are on the crystal's structure and ground state.", "The ground state's Fermi level lies about 0.2 eV above a gap of about 3.3 eV, with 1 electron between them for every 27 atoms. A functional without exact exchange, or a high symmetry, can spread out a carrier that the real crystal traps."]}, "run_times": {"this_property": ["r²SCAN single point with electric field gradients, 2 runs (27 atoms): 24 s (128 k-points) and 36 s (250 k-points) on 16 vCPUs (Intel Xeon).", "r²SCAN single point (27 atoms, 250 k-points, spin-polarised): 3.8 min on 16 vCPUs (Intel Xeon).", "Together these used 77 vCPU-minutes."]}}